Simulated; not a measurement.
{"formula": "NaSc(SeO3)2", "space_group": "Pnma", "property": "relaxed structure and ground state", "method": {"name": "rev-vdW-DF2", "program": "VASP 6.6.1", "in_general": "The crystal is relaxed with density functional theory in VASP, a plane-wave PAW code, using rev-vdW-DF2, a nonlocal van der Waals functional, with spin. DFT starts from a learned potential's guess (PET-MAD or PET-OMat) where that lies near the starting structure, and from the starting structure too where the guess goes far. A few collinear magnetic orders are tried wherever a moment survives, and the relaxation keeps the starting symmetry unless such an order lowers it. All this is at 0 K, for perfectly ordered crystals, without zero-point energy, spin–orbit coupling or a Hubbard U. VASP gives the energies, forces and stresses, and our own optimiser moves the atoms and the cell, with the stress corrected for the finite cutoff."}, "values": {"volume_Å3_per_atom": 14.39, "density_g_per_cm3": 3.72, "formation_energy_eV_per_atom": -1.824, "band_gap_eV": 3.78, "least_direct_gap_eV": 3.82, "magnetic_order": "none"}, "structure": {"cell": {"a": 12.7, "b": 5.536, "c": 8.184}, "sites": [["Na", "4c", 0.1095, 0.25, 0.0115], ["Sc", "4c", 0.4018, 0.25, 0.2024], ["Se", "4c", 0.2065, 0.25, 0.4973], ["Se", "4c", 0.4265, 0.25, 0.783], ["O", "4c", 0.3369, 0.25, 0.439], ["O", "4c", 0.4767, 0.25, 0.9781], ["O", "8d", 0.0055, 0.5115, 0.1963], ["O", "8d", 0.2112, 0.006, 0.6286]], "relaxed_in": "rev-vdW-DF2", "starting_structure": "a measured one from the Crystallography Open Database", "before_relaxation": {"space_group": "Pnma", "cell": {"a": 12.807, "b": 5.465, "c": 8.141}, "sites": [["Na", "4c", 0.1139, 0.25, 0.0119], ["Sc", "4c", 0.4001, 0.25, 0.1999], ["Se", "4c", 0.2076, 0.25, 0.4948], ["Se", "4c", 0.4312, 0.25, 0.7818], ["O", "4c", 0.3338, 0.25, 0.4359], ["O", "4c", 0.4751, 0.25, 0.9762], ["O", "8d", 0.0029, 0.5123, 0.1993], ["O", "8d", 0.2102, 0.0089, 0.6233]]}}, "measured": ["Measured at 298 K: a = 12.807 Å, b = 5.465 Å and c = 8.141 Å (Song and Ok, Inorganic Chemistry, 2015; COD 4342919). The relaxed volume is 1.0% larger. In the measured cell, the relaxed fractional coordinates put every atom within 0.07 Å of its measured place."], "notes_on_the_results": {"notes": ["Relaxed NaSc(SeO₃)₂: space group Pnma, 40 atoms in the primitive cell, 14.39 Å³ per atom, 3.72 g/cm³", "Neighbours: Na has 8 O at 2.48 to 2.91 Å [1 more O at 3.49 Å]. Sc has 6 O at 2.07 to 2.12 Å [ScO₆ octahedron, angles 83 to 94°]. Se1 and Se2 have 3 O at 1.72 to 1.73 Å [SeO₃ trigonal pyramid]. O1 has 1 Se at 1.72 Å, 1 Sc at 2.10 Å (Se–O–Sc 129°) and 2 Na at 2.91 Å. O2 has 1 Se at 1.72 Å and 1 Sc at 2.07 Å (Se–O–Sc 131°). O3 has 1 Se at 1.73 Å, 1 Sc at 2.12 Å (Se–O–Sc 132°) and 2 Na at 2.48 and 2.60 Å. O4 has 1 Se at 1.73 Å, 1 Sc at 2.11 Å (Se–O–Sc 133°) and 1 Na at 2.85 Å. The shortest Na–Sc distance is 3.53 Å and Na–Na 3.93 Å.", "Formation energy: −1.824 eV per atom, from bcc Na (space group Im-3m), hcp Sc (space group P6_3/mmc), trigonal Se (space group P3_121) and O₂ molecules.", "Magnetism: no moments survive from a start with parallel spins.", "Band gap (rev-vdW-DF2): 3.78 eV, indirect, from Γ to a point near k = (0, 0.07, 0.43). The least direct gap is 3.82 eV, at a point near k = (0, 0.17, 0). Here k is in the reciprocal axes of the conventional cell."]}, "run_times": {"this_calculation": ["The learned potential PET-MAD, first guess at the structure, which DFT may not use (40 atoms): 17 s on 4 vCPUs (AMD EPYC).", "VASP, rev-vdW-DF2 single point, 2 runs (40 atoms): 2.6 min (12 k-points, spin-polarised, light settings) and 6.2 min (36 k-points) on 32 vCPUs.", "The learned potential PET-OMat, finite-difference Hessian to precondition DFT's relaxation (40 atoms): 10 s on 4 vCPUs (Intel Xeon).", "VASP, rev-vdW-DF2 relaxation (40 atoms, 12 k-points, 4 steps): 6.5 min on 32 vCPUs (AMD EPYC).", "VASP, rev-vdW-DF2 single point with band energies (40 atoms, 16 k-points, bands at 119 k-points): 16 min on 32 vCPUs (AMD EPYC).", "Together these used 17 vCPU-hours."]}}